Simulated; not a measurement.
{"formula": "MgIn3Ga2", "space_group": "C2/m", "property": "orbital make-up of the electronic states", "method": {"name": "r²SCAN, with Löwdin's projections of the states", "program": "our DFT code", "known_error": "In our tests on 61 crystals, our DFT code and VASP agreed within 0.05 eV on a centre and 1 point on a share nine times in ten, but another choice of orbitals often changes a share by 10 to 60% of itself, and typically moves a centre by 0.1 eV, or by 0.3 for an early metal's d and 0.7 for a metal's p."}, "notes": ["Our DFT code projects the states on free atoms' orbitals, made orthogonal by Löwdin's method, and our own script averages over energy, so counts and shares are approximate.", "A shell's centre is the mean energy of the middle 80% of its filled states, over all its element's atoms, and its marks are the means around their 10% and 90% points. Its count includes its share of the bonds, so a formally empty shell has one too.", "Energies are from the Fermi level, and states are counted down to −17 eV. A shell may have gaps between its marks, so its centre is a mean and needn't be a level. Weight in a distant band can pull a mark far out, and the centre too.", "Densities of states are of both spins, and are converged to about 5%, except beside narrow peaks and in dips. Those at the Fermi level are averaged over about 0.1 eV, so beside a steep edge they take in its tail.", "The rest of the states lies in shells that aren't named, such as most elements' outer s, or in no orbital, as between the atoms. Most metals' empty p shells aren't projected on, so their neighbours' counts and shares take in part of that weight.", "These states are calculated without spin–orbit coupling, which would split In 5p."], "structure": {"cell": {"a": 14.963, "b": 4.127, "c": 10.621, "beta": 123.06}, "sites": [["Mg", "4i", 0.0771, 0, 0.4444], ["In", "4i", 0.1479, 0, 1.0058], ["In", "4i", 0.2322, 0, 0.3601], ["In", "4i", 0.4576, 0, 0.824], ["Ga", "4i", 0.2, 0, 0.7841], ["Ga", "4i", 0.4248, 0, 0.3487]], "relaxed_in": "r²SCAN", "starting_structure": "a calculated one from the Alexandria database"}, "values": {"filled_shells": {"In 5s": {"electrons_per_atom": 1.3, "centre_eV": -4.74, "lower_mark_eV": -8.4, "upper_mark_eV": -1.2}, "In 5p": {"electrons_per_atom": 1.8, "centre_eV": -3.4, "lower_mark_eV": -8.0, "upper_mark_eV": -0.5}, "Ga 4s": {"electrons_per_atom": 1.2, "centre_eV": -6.13, "lower_mark_eV": -9.7, "upper_mark_eV": -1.7}, "Ga 4p": {"electrons_per_atom": 2.3, "centre_eV": -3.59, "lower_mark_eV": -8.0, "upper_mark_eV": -0.7}}, "states_at_the_fermi_level_per_eV_per_atom": 0.37, "mean_states_per_eV_per_atom_in_ranges_from_the_fermi_level": {"−1.5 to 0 eV": 0.39, "−0.3 to 0 eV": 0.38, "0 to 0.3 eV": 0.37, "0 to 1.5 eV": 0.41}, "shares_at_the_fermi_level_percent": {"In 5p": 44, "Ga 4p": 25, "In 5s": 15, "Ga 4s": 8, "the rest": 7}, "states_at_the_fermi_level_per_eV_per_atom_of_its_element": {"In 5s": 0.11, "In 5p": 0.32, "Ga 4s": 0.089, "Ga 4p": 0.28}}, "ground_state": {"method": "r²SCAN", "program": "our DFT code", "energy_above_hull_meV_per_atom": 78, "magnetic_order": "none"}, "notes_on_the_results": {"notes": ["Within 1.5 eV of the Fermi level the density of states, per eV and atom and averaged over about 0.1 eV, is highest (0.48) at +1.40 eV. Within 1.5 eV of the Fermi level it is lowest (0.36) at +0.05 eV."]}, "run_times": {"this_property": ["Our DFT code, r²SCAN single point with density of states (12 atoms, 9×9×9 k-mesh, 17×17×17 k-mesh for the density of states): 3.6 min on 16 vCPUs (AMD EPYC)."]}}